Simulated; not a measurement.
{"formula": "LaPtAu11", "space_group": "C2/m", "property": "orbital make-up of the electronic states", "method": {"name": "r²SCAN, with Löwdin's projections of the states", "program": "our DFT code", "known_error": "In our tests on 61 crystals, our DFT code and VASP agreed within 0.05 eV on a centre and 1 point on a share nine times in ten, but another choice of orbitals often changes a share by 10 to 60% of itself, and typically moves a centre by 0.1 eV, or by 0.3 for an early metal's d and 0.7 for a metal's p."}, "notes": ["Our DFT code projects the states on free atoms' orbitals, made orthogonal by Löwdin's method, and our own script averages over energy, so counts and shares are approximate.", "A shell's centre is the mean energy of the middle 80% of its filled states, over all its element's atoms, and its marks are the means around their 10% and 90% points. Its count includes its share of the bonds, so a formally empty shell has one too.", "Energies are from the Fermi level, and states are counted down to −12 eV, or −17 for La 5d. A shell may have gaps between its marks, so its centre is a mean and needn't be a level. Weight in a distant band can pull a mark far out, and the centre too.", "Densities of states are of both spins, and are converged to about 5%, except beside narrow peaks and in dips. Those at the Fermi level are averaged over about 0.1 eV, so beside a steep edge they take in its tail.", "The d shell of La is wide enough to take in part of the neighbours' states, so its weight in the filled states and at the Fermi level can be too high.", "The f shell of La is empty in the free atom, so its count is mixed in from other states, and its weight in the filled states and at the Fermi level depends much on the projection.", "These states are calculated without spin–orbit coupling, which would split Au 5d and Pt 5d."], "caution": "Some of these results are doubtful; see the notes after them.", "values": {"filled_shells": {"La 5d": {"electrons_per_atom": 1.9, "centre_eV": -3.69, "lower_mark_eV": -6.6, "upper_mark_eV": -0.5}, "La 4f": {"electrons_per_atom": 0.2, "centre_eV": -2.63, "lower_mark_eV": -5.6, "upper_mark_eV": -0.3}, "Pt 5d": {"electrons_per_atom": 9.2, "centre_eV": -2.95, "lower_mark_eV": -5.9, "upper_mark_eV": -1.2}, "Au 5d": {"electrons_per_atom": 9.7, "centre_eV": -4.36, "lower_mark_eV": -6.3, "upper_mark_eV": -2.4}}, "states_at_the_fermi_level_per_eV_per_atom": 0.28, "mean_states_per_eV_per_atom_in_ranges_from_the_fermi_level": {"−1.5 to 0 eV": 0.38, "−0.3 to 0 eV": 0.28, "0 to 0.3 eV": 0.28, "0 to 1.5 eV": 0.49}, "shares_at_the_fermi_level_percent": {"Au 5d": 24, "La 5d": 14, "Pt 5d": 10, "La 4f": 2, "the rest": 51}, "states_at_the_fermi_level_per_eV_per_atom_of_its_element": {"La 5d": 0.5, "La 4f": 0.074, "Pt 5d": 0.36, "Au 5d": 0.08}}, "structure": {"cell": {"a": 5.625, "b": 13.503, "c": 7.061, "beta": 111.8}, "sites": [["La", "2a", 0, 0, 0], ["Pt", "2c", 0, 0, 0.5], ["Au", "2d", 0, 0.5, 0.5], ["Au", "4e", 0.25, 0.25, 0], ["Au", "8j", 0.1085, 0.3928, 0.2155], ["Au", "8j", 0.1593, 0.1711, 0.3498]], "relaxed_in": "r²SCAN", "starting_structure": "a calculated one from the Alexandria database"}, "ground_state": {"method": "r²SCAN", "program": "our DFT code", "energy_above_hull_meV_per_atom": 32, "magnetic_order": "none"}, "notes_on_the_results": {"notes": ["Within 1.5 eV of the Fermi level the density of states, per eV and atom and averaged over about 0.1 eV, is highest (2.73) at the upper end of that range. Within 1.5 eV of the Fermi level it is lowest (0.27) at −0.05 eV.", "The rest of the states lies in shells that aren't named, such as most elements' outer s, or in no orbital, as between the atoms. At the Fermi level it is so large that the named shells are a poor description. Most metals' empty p shells aren't projected on, so their neighbours' counts and shares take in part of that weight."]}, "run_times": {"this_property": ["Our DFT code, r²SCAN single point with density of states (13 atoms, 294 k-points, 1,960-point k-mesh for the density of states): 72 s on 16 vCPUs (AMD EPYC)."]}}